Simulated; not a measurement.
{"formula": "Cs3Y3USe8", "space_group": "R-3m", "property": "band gap", "method": {"name": "HSE06, without phonons or spin–orbit coupling", "program": "dft", "known_error": "We have no test on such magnets, and in our tests on four magnetic dioxides of actinides HSE06 missed the measured gap by 0.3 eV on average."}, "notes": ["Spin–orbit coupling, which is left out, splits a partly filled f shell, and may change this gap markedly.", "The remaining notes are on the crystal's structure and ground state.", "A partly filled 5f shell has several states in r²SCAN, and a calculation can end in one that is up to 0.1 eV per atom above the lowest, with another gap and another ranking of the magnetic orders.", "The ground state's moments on uranium are the spins alone, without the orbital moments that spin–orbit coupling brings. The real moments on uranium, and their order, may be quite different, or they may vanish.", "r²SCAN puts the filled 5f levels of uranium too high and the empty ones too low, so the real gap may be much wider than r²SCAN's.", "r²SCAN+rVV10 can choose the wrong magnetic order, or give one to a crystal that really has none."], "caution": "The crystal's structure or ground state is in some doubt; see the notes after the results.", "structure": {"cell": {"a": 8.354, "c": 25.293}, "sites": [["Cs", "9d", 0.5, 0, 0.5], ["Y", "9e", 0.5, 0, 0], ["U", "3a", 0, 0, 0], ["Se", "6c", 0, 0, 0.2716], ["Se", "18h", 0.1658, 0.8342, 0.0615]], "relaxed_in": "r²SCAN+rVV10", "starting_structure": "a calculated one from the Alexandria database"}, "values": {"band_gap_eV": 2.38, "gap_type": "direct", "valence_top_at": "Γ", "conduction_bottom_at": "Γ", "least_direct_gap_eV": 2.38, "band_gap_with_spin_orbit_eV": null}, "ground_state": {"method": "r²SCAN+rVV10", "program": "dft", "energy_above_hull_meV_per_atom": 0, "band_gap_eV": 0.51, "band_gap_with_spin_orbit_eV": 0.45, "magnetic_order": "ferromagnetic", "kind_of_order_is_decided_in_this_method": false}, "notes_on_the_results": {"notes": ["Both edges belong to the majority spin.", "HSE06 with spin–orbit coupling isn't set up here for magnets. The change that the coupling makes in r²SCAN+rVV10 would leave a gap of 2.32 eV, but what it does to this partly filled shell there needn't hold in HSE06.", "The remaining notes are on the crystal's structure and ground state.", "The magnetic order is undecided, since the lowest states are too close to rank with confidence.", "A distortion to a lower symmetry strains the crystal by up to 0.2% and shifts atoms by up to 0.01 Å, which is averaged out in the structure that is given."]}, "run_times": {"this_property": ["HSE06 single point with band energies, with its SCF unconverged, 2 runs (15 atoms, 16 k-points, bands at 4 k-points, spin-polarised): 3.3 to 5.5 min each on 16 vCPUs (Intel Xeon).", "PBEsol+U single point, 2 runs (15 atoms, 6 k-points, spin-polarised): 21 to 95 s each on 4 vCPUs (Intel Xeon).", "PBEsol+U search for the lowest filling of the orbitals (15 atoms, 6 k-points, spin-polarised, light settings): 3.1 min on 4 vCPUs (Intel Xeon).", "HSE06 single point with band energies (15 atoms, 16 k-points, bands at 4 k-points, spin-polarised): 6.8 min on 32 vCPUs (Intel Xeon).", "Together these used 6.3 vCPU-hours."]}}